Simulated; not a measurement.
{"step": "a step that breaks O163–H287 and forms O164–H287, which the search gave in place of Al–O + HF → Al–F + H–O", "site": "one of the stack's own Al–O bonds", "place": "1.3 Å into the amorphous Al₂O₃ from interface 1, the Si face, (0001), of 4H-SiC under Al₂O₃", "stack": "Al₂O₃ on 4H-SiC(0001)", "model": "The clean cell has 285 atoms and is 11.1 × 11.1 Å in the plane. It repeats 12 Å of 4H-SiC and 12 Å of amorphous Al₂O₃, with no vacuum. The cell is a periodic stack of 12 Å of 4H-SiC(0001), at its own r²SCAN lattice in the plane, and 12 Å of amorphous Al₂O₃, of about 3.1 g/cm³. The channel's two faces have 13 Si–O, 7 C–Al, 6 C–O, 2 C–H and 2 Si–H bonds. The film has just enough oxygen to close every shell. The learned potentials NEP89 and PET-MAD melted the film and cooled it over about 90 ps, with restraints that kept the faces' chosen bonds, the layers and a small dipole, and kept it from crystallising. It was chosen from several such quenches for a clean gap and a weak field in the channel, in r²SCAN. r²SCAN made and undid 12 defects in it, to let it settle, and relaxed its atoms and its period. A real interface has many local structures, and this is only one model. The disorder of so small a cell leaves a built-in field of about 0.9 V/nm in the film, in HSE06, which shifts its levels with depth.", "method": "Plane-wave PAW DFT in our DFT code, with waves that fade out about a cutoff of 510 eV and end at 561, the one k-point (¼, ¼, ¼) and 0.01 eV of Gaussian smearing. A model of springs sketched routes for this step, with its possible partners and the sides from which they meet. PET-MAD and another learned potential followed those, and proposed 1 route. The meta-GGA r²SCAN took a single point at each one's top, and relaxed the ends of each, with all atoms free in a fixed lattice. It ran a climbing-image nudged elastic band of five inner images on 1 of them. The screened hybrid HSE06 then relaxed that route's ends and band again. The values in the double range-separated hybrid HISS are single points on HSE06's structures. The values in r²SCAN+rVV10 and the GGA RPBE are single points on r²SCAN's structures. The periodic images of each stage's fitted dipole are removed by this study's own model of layered dielectrics. Every functional's start, top and end were solved with a search for lower electronic states. This is one step at one site of one model, and another mechanism can be lower. The energies have no vibrations, tunnelling or temperature.", "known_errors": "Against 10 measured activation energies of H₂'s reaction with dangling bonds and of the H's loss, with zero-point terms, HSE06 was 0.35 eV off on average (16% of their size). That missed our marks, but beat predicting no change between like cases. The others' mean misses were: HISS 0.36 eV (17%), r²SCAN 0.39 eV (18%). At the Si and Ge of a channel, its barriers counted from H₂ in the gas were on average 0.33 eV too low (21%), and its energies to free an H atom 0.48 eV too high (18%). Some of the measured barriers count from H₂ dissolved in the oxide, which could move that first error by 0.1 eV (6%) either way. Those are all in Si, SiGe, SiC or SiO₂, and no other material's, passivant's or step's energy was checked. In 162 cases drawn at random, a wider search from another seed found a top over 0.1 eV lower in r²SCAN for 11, by up to 1.05 eV (65% of its barrier). In 124 cases, VASP's r²SCAN barrier on the same structures differed by 0.01 eV on average (0.9%).", "notes": ["The path was begun for the named step, so a more direct one between these ends can be much lower.", "In HSE06 and r²SCAN the step between the relaxed ends differs from its name, as O163–H287 also breaks and F286–H287 is parted at both ends.", "In HSE06 and r²SCAN no part of the molecule ends on the bond's own Al175."], "conventions": "The reaction energy is the end's less the start's. Each is this route's own local minimum, with the reactants or the products side by side, and their lowest form can lie well under it. Atoms keep their numbers in the clean stack, but for added ones and the site's own H, which follow those, and z runs across the layers. Each near atom is given in one periodic image, so a bond may cross the cell's edge. An IAO charge is an atom's charge in our DFT code's intrinsic atomic orbitals.", "bonds_in_HSE06": {"broken": ["O163–H287"], "formed": ["O164–H287"]}, "barrier_eV": {"HSE06": 1.09, "HISS": 1.13, "r²SCAN": 1.1, "r²SCAN+rVV10": 1.09, "RPBE": 1.08}, "reverse_barrier_eV": {"HSE06": 0.7, "HISS": 0.74, "r²SCAN": 0.71, "r²SCAN+rVV10": 0.7, "RPBE": 0.71}, "reaction_energy_eV": {"HSE06": 0.39, "HISS": 0.39, "r²SCAN": 0.39, "r²SCAN+rVV10": 0.39, "RPBE": 0.37}, "eV over the neutral site alone and HF in the gas": {"start": {"HSE06": -0.66, "HISS": -0.77, "r²SCAN": -0.92, "r²SCAN+rVV10": -1.12, "RPBE": -0.02}, "top": {"HSE06": 0.42, "HISS": 0.35, "r²SCAN": 0.18, "r²SCAN+rVV10": -0.03, "RPBE": 1.06}, "end": {"HSE06": -0.27, "HISS": -0.38, "r²SCAN": -0.53, "r²SCAN+rVV10": -0.73, "RPBE": 0.35}}, "agreement_of_the_functionals": {"spread_of_the_barrier": "0.05 eV, or 5% of HSE06's barrier", "all_give_the_reaction_energy_one_sign": true}, "paths": {"HSE06": {"distance_along_it_angstrom": [0.0, 0.58, 1.13, 1.76, 2.21, 2.75, 3.18], "uncorrected_energy_eV": [0.0, 0.11, 0.73, 1.07, 0.91, 0.45, 0.39], "lengths_angstrom": {"O163–H287": [0.98, 1.0, 1.46, 2.07, 2.43, 2.39, 2.24], "O164–Al175": [1.99, 1.97, 1.99, 2.04, 2.12, 2.23, 2.27], "O164–H287": [2.39, 2.51, 2.32, 1.77, 1.29, 0.99, 0.98], "F286–H287": [2.03, 1.61, 1.04, 0.97, 1.12, 1.71, 2.03]}}, "r²SCAN": {"distance_along_it_angstrom": [0.0, 0.59, 1.06, 1.66, 2.1, 2.5, 2.98], "uncorrected_energy_eV": [0.0, 0.17, 0.75, 1.08, 0.91, 0.5, 0.39], "lengths_angstrom": {"O163–H287": [0.98, 1.02, 1.46, 2.06, 2.39, 2.41, 2.23], "O164–Al175": [1.99, 1.97, 1.98, 2.03, 2.11, 2.19, 2.25], "O164–H287": [2.37, 2.48, 2.29, 1.77, 1.3, 1.01, 0.99], "F286–H287": [2.03, 1.53, 1.06, 0.98, 1.13, 1.59, 2.0]}}}, "hydrogen's_vibrations_in_r²SCAN": {"moving_atoms_with_all_others_held": ["H287"], "harmonic_modes_per_cm": {"start": [594, 1124, 3394], "top": ["539i", 823, 2868], "end": [787, 1004, 3296]}, "zero_point_energy_to_add_eV": {"barrier": {"H": -0.088, "D": -0.062}, "reverse_barrier": {"H": -0.087, "D": -0.061}, "reaction_energy": {"H": -0.002, "D": -0.001}}}, "rates": {"about": "Estimates as (kT/h) exp(−barrier/kT), with any zero-point term above, and with no entropy or tunnelling. They are for atoms that already lie as at that end, so the supply of a reactant isn't in them. A barrier under 0.15 eV has none, nor has a path with no top between its ends, or an end that is held or that lies over a dip. The isotope ratio is from the harmonic partition functions of the modes above. An error of 0.1 eV is a factor of 18 at 125 °C, and of 6 at 400 °C.", "forward at 125 °C": {"log10_per_second": {"HSE06": 0.2, "HISS": -0.3, "r²SCAN": 0.1, "r²SCAN+rVV10": 0.2, "RPBE": 0.4}, "spread_in_decades": 0.7, "rate_over_that_with_D_for_every_moving_H": 2.3}, "forward at 400 °C": {"log10_per_second": {"HSE06": 5.6, "HISS": 5.3, "r²SCAN": 5.6, "r²SCAN+rVV10": 5.6, "RPBE": 5.7}, "spread_in_decades": 0.4, "rate_over_that_with_D_for_every_moving_H": 1.8}, "reverse at 125 °C": {"log10_per_second": {"HSE06": 5.2, "HISS": 4.7, "r²SCAN": 5.0, "r²SCAN+rVV10": 5.2, "RPBE": 5.0}, "spread_in_decades": 0.5, "rate_over_that_with_D_for_every_moving_H": 2.2}, "reverse at 400 °C": {"log10_per_second": {"HSE06": 8.6, "HISS": 8.3, "r²SCAN": 8.5, "r²SCAN+rVV10": 8.6, "RPBE": 8.5}, "spread_in_decades": 0.3, "rate_over_that_with_D_for_every_moving_H": 1.8}}, "electrons_in_HSE06": {"gap of 4H-SiC, eV": 3.13, "start": {"iao_charges": {"F286": -0.55, "H287": 0.41, "O164": -0.86, "Al175": 1.31}}, "top": {"iao_charges": {"F286": -0.37, "H287": 0.48, "O164": -0.86, "Al175": 1.3}}, "end": {"iao_charges": {"F286": -0.56, "H287": 0.42, "O164": -0.71, "Al175": 1.33}}}, "ends_in_HSE06": {"start": [{"atom": "F286", "bonds_angstrom": {"Al177": 1.709}}, {"atom": "H287", "bonds_angstrom": {"O163": 0.977}}, {"atom": "O164", "bonds_angstrom": {"Si149": 1.657, "Al217": 1.907, "Al175": 1.987}, "bond_angles_degrees": [96.3, 119.8, 129.9]}, {"atom": "Al175", "bonds_angstrom": {"O162": 1.764, "O215": 1.843, "O161": 1.875, "O205": 1.901, "O164": 1.987}}], "end": [{"atom": "F286", "bonds_angstrom": {"Al177": 1.708}}, {"atom": "H287", "bonds_angstrom": {"O164": 0.982}}, {"atom": "O164", "bonds_angstrom": {"H287": 0.982, "Si149": 1.75, "Al217": 2.061, "Al175": 2.266}, "bond_angles_degrees": [92.2, 95.3, 107.8, 112.8, 115.8, 126.9]}, {"atom": "Al175", "bonds_angstrom": {"O162": 1.74, "O215": 1.792, "O161": 1.825, "O205": 1.889, "O164": 2.266}}]}, "near_atoms_in_HSE06_angstrom": {"start": {"H287": [0.0, -0.93, -0.57], "F286": [-0.15, -0.01, 1.23], "O164": [-0.7, 1.31, -1.05], "O163": [-0.07, -1.81, -0.98], "Al175": [-2.4, 0.9, -0.1], "Al177": [0.79, -1.01, 2.25], "O154": [2.48, 0.34, -0.99], "O223": [1.24, 2.12, 1.19], "Al217": [-0.14, 2.71, 0.12], "O161": [-2.59, -0.73, -1.0], "O181": [-0.35, -2.41, 1.75], "Al201": [-1.23, -2.87, 0.2], "Si149": [-0.64, 1.21, -2.7], "O205": [-1.72, 2.33, 0.96], "O189": [1.97, -1.89, 1.23], "Si148": [0.17, -1.79, -2.7], "O215": [-2.92, 0.26, 1.55], "O218": [1.77, 0.25, 3.17], "C134": [-1.05, -0.53, -3.3], "O155": [1.52, 3.06, -1.04], "Al233": [1.1, 2.0, 3.01], "C124": [1.09, 1.63, -3.3], "Al265": [-2.27, 1.81, 2.57], "O272": [-0.7, 1.87, 3.49], "O162": [-3.57, 1.83, -1.04], "C135": [-1.92, 2.42, -3.33]}, "top, those over 0.1 Å from the start": {"H287": [0.0, 0.0, 0.0], "F286": [-0.01, -0.01, 0.97], "Al177": [0.9, -1.07, 2.28], "Al217": [-0.19, 2.8, 0.07], "Al201": [-1.13, -2.78, 0.12], "Si148": [0.14, -1.8, -2.61], "O218": [1.7, 0.32, 3.06]}, "end, those over 0.1 Å from the start": {"H287": [-0.18, 0.41, -0.66], "F286": [-0.2, 0.07, 1.34], "O164": [-0.6, 1.2, -1.05], "Al175": [-2.61, 0.89, -0.04], "Al217": [-0.16, 2.82, 0.15], "O161": [-2.66, -0.65, -1.01], "Al201": [-1.13, -2.77, 0.13], "Si149": [-0.62, 1.16, -2.8], "O215": [-3.03, 0.26, 1.58]}}, "run_times": ["r²SCAN relaxation in our DFT code (285 atoms): 49 s on 16 vCPUs (AMD EPYC).", "r²SCAN single point with a search for lower states in our DFT code, 4 runs (285 to 287 atoms): 80 to 184 s each on 16 vCPUs (AMD EPYC, AMD EPYC 9755).", "sketches of the reaction's routes from a model of springs: 6 s on 2 vCPUs (AMD EPYC).", "searches for saddles and their ends with a learned potential, and not DFT (287 atoms): 15 s on one shared H100.", "search of the reaction's routes with the learned potential PET-MAD (287 atoms): 1,468 s on 16 vCPUs (AMD EPYC).", "r²SCAN single point in our DFT code (287 atoms): 35 s on 16 vCPUs (AMD EPYC).", "r²SCAN relaxation of a reaction's end in our DFT code, 2 runs (287 atoms): 90 to 258 s each on 16 vCPUs (Intel Xeon).", "r²SCAN elastic band in our DFT code (287 atoms): 884 s on 16 vCPUs (Intel Xeon).", "HSE06 relaxation in our DFT code (285 atoms): 221 s on 16 vCPUs (AMD EPYC).", "HSE06 single point with a search for lower states in our DFT code (285 atoms): 33 s on one H200.", "HSE06 relaxation of a reaction's end in our DFT code, 2 runs (287 atoms): 309 to 647 s each on 16 vCPUs (Intel Xeon 6975P-C, Intel Xeon Platinum 8124M).", "HSE06 elastic band in our DFT code (287 atoms): 67 s on one H100.", "HSE06 single point with a search for lower states in our DFT code, 3 runs (287 atoms): 409 to 956 s each on 32 vCPUs (AMD EPYC, Intel Xeon).", "HISS single point with a search for lower states in our DFT code, 3 runs (287 atoms): 495 to 508 s each on 32 vCPUs (AMD EPYC).", "HISS single point with a search for lower states in our DFT code (285 atoms): 75 s on one H200.", "RPBE single point with a search for lower states in our DFT code, 4 runs (285 to 287 atoms): 59 to 87 s each on 16 vCPUs (AMD EPYC).", "r²SCAN+rVV10 single point with a search for lower states in our DFT code, 4 runs (285 to 287 atoms): 79 to 186 s each on 16 vCPUs (AMD EPYC, Intel Xeon Platinum 8488C).", "r²SCAN displacements of hydrogen in our DFT code, 3 runs (287 atoms): 214 to 246 s each on 16 vCPUs (AMD EPYC 9755, Intel Xeon Platinum 8488C)."]}